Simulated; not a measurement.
{"formula": "Sc3Mg2Ru", "space_group": "Cmmm", "property": "Mössbauer parameters", "of": {"nucleus": "99Ru"}, "method": {"name": "r²SCAN", "program": "dft", "known_error": "In our tests its isomer shifts missed 11 measured ones by 0.06 mm/s on average, of a range of 1.9."}, "notes": ["The parameters are for atoms at rest. Velocities are for the γ ray of 89.4 keV. The coupling is eQVzz, for the excited level's tabulated quadrupole moment Q of +231 mb (Stone, IAEA, INDC(NDS)-0833, 2021).", "The isomer shift is against Ru metal, from the density at the nucleus by a straight line that is fitted to the measured shifts of 11 sites. Four of those are complex ions, which we calculated in salts of our own choice. We haven't compared this nucleus's calculated couplings with measured ones.", "Where the asymmetry is near 1, the signs and Vzz's axis say little."], "caution": "The crystal's structure or ground state is in some doubt; see the notes after the results.", "values": {"sites": {"Ru": {"isomer_shift_mm_per_s": 0.07, "quadrupole_coupling_mm_per_s": 0.23, "Vzz_1e21_V_per_m2": 2.96, "asymmetry": 0.83, "Vzz_axis": "along c"}}}, "structure": {"cell": {"a": 4.727, "b": 14.004, "c": 7.557}, "sites": [["Sc", "4k", 0, 0, 0.2855], ["Sc", "8n", 0, 0.3248, 0.2952], ["Mg", "2b", 0.5, 0, 0], ["Mg", "2c", 0.5, 0, 0.5], ["Mg", "4i", 0, 0.1658, 0], ["Ru", "4j", 0, 0.1623, 0.5]], "relaxed_in": "r²SCAN", "starting_structure": "a calculated one from the Alexandria database"}, "ground_state": {"method": "r²SCAN", "program": "dft", "energy_above_hull_meV_per_atom": 10, "magnetic_order": "none"}, "notes_on_the_results": {"notes": ["By Löwdin's projections, Ru's d orbitals hold 7.60 electrons, and dxy + dx²−y² − (dxz + dyz)/2 − dz² is −0.06, with z along the axis of Vzz. These counts move charge from anions to cations, so they compare only between sites with like neighbours, and to about 0.03 electron. A positive imbalance makes Vzz more positive, but uneven p orbitals, which aren't counted, often outweigh it.", "The remaining notes are on the crystal's structure and ground state.", "Another structure of this formula, one from Alexandria in space group P4/mmm, lies 9 meV per atom below the crystal."]}, "run_times": {"this_property": ["r²SCAN single point with electric field gradients, 2 runs (12 atoms): 11 s (384 k-points) and 13 s (750 k-points) on 16 vCPUs (AMD EPYC).", "r²SCAN single point (12 atoms, 384 k-points): 14 s on 16 vCPUs (AMD EPYC).", "Together these used 10 vCPU-minutes."]}}